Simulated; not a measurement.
{"formula": "CaScSb", "space_group": "I4/mmm", "property": "Mössbauer parameters", "of": {"nucleus": "121Sb"}, "method": {"name": "r²SCAN+rVV10", "program": "dft", "known_error": "In our tests its isomer shifts missed 16 measured ones by 0.5 mm/s on average, and its quadrupole couplings missed 83 measured ones of various elements, three of them Sb's, by 10% in the median."}, "notes": ["The parameters are for atoms at rest. Velocities are for the γ ray of 37.13 keV. The coupling is eQVzz, for the ground level's tabulated quadrupole moment Q of −543 mb (Stone, IAEA, INDC(NDS)-0833, 2021).", "The hyperfine field rests on the calculated magnetic order, leaves out its orbital and dipolar parts, and isn't given as a value. At Sb in Pd₂MnSb it was 15% too large (Phys. Rev. C 13, OSTI 7362589).", "The isomer shift is against InSb, from the density at the nucleus by a straight line that is fitted to the measured shifts of 16 sites. In our tests that line put InSb itself at +0.47 mm/s, and not at zero. How well it ranks similar crystals hasn't been tested.", "Spin–orbit coupling is left out, which can move the gradients at and beside Sb. In our tests it moved some heavy elements' by next to nothing, and Bi's in Bi₂Se₃ by over half.", "The gradients are those of the magnetic state, whose order, uneven filling of the orbitals or slight distortion can give a site a gradient or an asymmetry that the structure's symmetry forbids.", "The remaining notes are on the crystal's structure and ground state.", "r²SCAN+rVV10 can give a metal moments that are too large, or that the real one lacks, and can choose the wrong order."], "caution": "The crystal's structure or ground state is in some doubt; see the notes after the results.", "values": {"sites": {"Sb": {"isomer_shift_mm_per_s": 1.84, "quadrupole_coupling_mm_per_s": 0.14, "Vzz_1e21_V_per_m2": -0.32, "asymmetry": 0, "Vzz_axis": "along c (towards a neighbouring Ca)", "contact_hyperfine_field_T": null}}}, "structure": {"cell": {"a": 4.506, "c": 16.161}, "sites": [["Ca", "4e", 0, 0, 0.1716], ["Sc", "4c", 0, 0.5, 0], ["Sb", "4e", 0, 0, 0.3712]], "relaxed_in": "r²SCAN+rVV10", "starting_structure": "a calculated one, made by putting other elements into a structure from the Materials Project or the Crystallography Open Database and relaxing it with the learned potential PET-OMat"}, "ground_state": {"method": "r²SCAN+rVV10", "program": "dft", "energy_above_hull_meV_per_atom": 0, "magnetic_order": "ferromagnetic", "kind_of_order_is_decided_in_this_method": false}, "notes_on_the_results": {"notes": ["At Sb the calculation gives a contact hyperfine field of −4.9 T, counted as positive along the crystal's net spin moment.", "By Löwdin's projections, Sb's valence shell holds 1.56 s and 4.23 p electrons, of which the p orbital along the axis of Vzz holds 1.42 electrons, and the two across it 1.41 each on average. These counts move charge from anions to cations, so they compare only between sites with like neighbours, and to about 0.03 electron. In our tests an imbalance of under 0.2 electron followed the gradient poorly. In a few test crystals an s electron was worth about −19 mm/s of shift, and a p electron +1.", "The remaining notes are on the crystal's structure and ground state.", "The magnetic order is undecided, since the lowest states are too close to rank with confidence."]}, "run_times": {"this_property": ["r²SCAN+rVV10 single point with electric field gradients, 2 runs (6 atoms, spin-polarised): 19 s (1,125 k-points) and 32 s (2,700 k-points) on 16 vCPUs (AMD EPYC).", "r²SCAN+rVV10 single point (6 atoms, 512 k-points, spin-polarised): 47 s on 4 vCPUs (AMD EPYC).", "Together these used 17 vCPU-minutes."]}}